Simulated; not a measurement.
{"formula": "Mo2Pd3Pt2", "space_group": "C2/m", "property": "optical response and colour of a metal", "method": {"name": "r²SCAN", "program": "dft", "known_error": "In our tests on 21 metals, its reflectance near 633 nm missed the measured one by 4 percentage points in the median, but by 19 to 28 in copper, TiN and AuAl₂, and in an earlier test by 38 in VN."}, "notes": ["The spectrum is that of independent particles, without local fields or spin–orbit coupling. The free electrons' damping isn't calculated, but taken as 0.1 eV. The transitions between bands are smeared by 0.1 eV, and their lifetimes, which would smooth peaks and dips, are left out.", "A reflectance is a flat surface's at normal incidence, and the colour is that of its mirror reflection in daylight. They and ε are means over polarisations. The film is free-standing and has that mean ε, and the sunlight is AM1.5G. The sphere is far smaller than the wavelength, and a value for a range is a mean over photon energy.", "The lowest plasmon is taken as the first energy at which ε₁ rises through zero with an ε₂ under 2, or under 5 if that zero is sharp."], "structure": {"cell": {"a": 8.854, "b": 3.875, "c": 6.184, "beta": 97.3}, "sites": [["Mo", "4i", 0.2801, 0, 0.8616], ["Pd", "2a", 0, 0, 0], ["Pd", "4i", 0.1443, 0, 0.4319], ["Pt", "4i", 0.4271, 0, 0.2746]], "relaxed_in": "r²SCAN", "starting_structure": "a calculated one from the Alexandria database"}, "values": {"unscreened_plasma_energy_of_free_electrons_eV": 3.83, "least_unscreened_plasma_energy_over_polarisations_eV": 3.69, "polarisation_of_plasmon_and_onset": "none, as they are those of the mean ε", "lowest_plasmon_eV": null, "interband_onset_eV": null, "reflectance_percent": {"450 nm": 65, "550 nm": 66, "633 nm": 66, "650 nm": 67}, "permittivity_at_633_nm": {"ε1": -6.4, "ε2": 36}, "interband_ε2": {"0.5 eV": 127, "0.75 eV": 85, "1 eV": 68, "1.25 eV": 60, "1.5 eV": 49, "2 eV": 36, "3 eV": 23, "5 eV": 6.9}, "plasmonic_quality_−ε1/ε2_at_633_nm": 0.17, "colour_CIELAB": {"L*": 85, "a*": 0, "b*": 0, "C*": 0}, "sunlight_absorbed_by_an_opaque_piece_percent": 31, "daylight_through_a_10_nm_film_percent": 11, "width_of_hyperbolic_range_eV": 0.0, "absorption_of_a_small_sphere_in_water_um2_per_um3": {"400 to 700 nm": 8.5, "700 to 1350 nm": 2.7}, "mean_interband_ε2_from_800_to_2500_nm": 73}, "ground_state": {"method": "r²SCAN", "program": "dft", "energy_above_hull_meV_per_atom": 66, "magnetic_order": "none"}, "notes_on_the_results": {"notes": ["The free electrons' plasma energy is 3.83 eV (3.9 along b, 3.9 at 23° from c and 3.7 at 15° from a). The mean ε₁ first rises through zero at 9.80 eV, but with an ε₂ of 2.6 that is too damped to count as a plasmon. With such a loss a zero counts only if its width is under a fifth of its energy, and this one's width is more than that energy. The mean ε has no plasmon up to 24 eV.", "The mean ε₂ of the transitions between bands is already over 1 at 0.3 eV, the lowest energy that is looked at, so no onset is given.", "At 633 nm, depending on the polarisation, the reflectance runs from 64 to 69%, a contrast of 5 points.", "The absorption of a small sphere of it in water has no strong, clear peak between 0.5 and 5 eV, but rises to 67 μm² per μm³ by 5 eV. The sphere's plasmon needs ε₁ near −3.5 and a small ε₂.", "From 0.62 eV to 1.57 eV, ε₁ is negative for one polarisation and positive for another, and that is the widest of several such stretches. But to count as hyperbolic it has to be larger in size than ε₂ in both, and no such range is 0.05 eV wide. Within that stretch it comes nearest at 0.84 eV, where ε is −18 + 83i along b and 16 + 64i nearly perpendicular to the bc plane."]}, "run_times": {"this_property": ["r²SCAN single point with independent-particle optics (7 atoms, 576 k-points, 128 bands, k·p interpolation between the k-points): 2.4 min on 4 vCPUs (AMD EPYC)."]}}